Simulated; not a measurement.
{"formula": "VF4", "space_group": "Pmna", "property": "Bader charges", "method": {"name": "r²SCAN+U+rVV10 (U = 1 eV on V), with Bader's analysis of the density", "program": "our DFT code", "known_error": "In our tests on over 100 crystals, our DFT code's and VASP's mean charges of an element differed by 0.01 e in the median, and by about 0.3 e at most, in perchlorates, where our DFT code's match a calculation with all the electrons."}, "notes": ["Sites are numbered by element in the order of the structure's list, and are given only where an element's atoms differ by 0.05 e or more.", "A Bader charge is not an oxidation state: in a salt it's usually smaller, and in an alloy it also counts how the atoms share the space.", "Our own script averages the atoms' charges, and gives any maximum of the density on a bond between two like atoms of a non-metal or metalloid to those atoms.", "The remaining notes are on the crystal's structure and ground state.", "In our tests on five chlorides and bromides, the gap in r²SCAN with a U was up to 1.5 eV too narrow. We have tested no fluoride, whose gap may be several eV too narrow.", "r²SCAN+U+rVV10 can choose the wrong magnetic order, or give one to a crystal that really has none.", "A U can give moments to a compound with one d electron that really has none, as it does the metal SrVO₃, and VO₂, whose ions really pair."], "values": {"mean_charges_e": {"V": 2.44, "F": -0.61}, "charges_of_unlike_sites_e": {"F1": -0.67, "F2": -0.54}, "mean_basin_volumes_Å3": {"V": 6.6, "F": 13.5}}, "structure": {"cell": {"a": 5.511, "b": 4.808, "c": 4.572}, "sites": [["V", "2a", 0, 0, 0], ["F", "4g", 0.25, 0.1498, 0.25], ["F", "4h", 0, 0.3004, 0.7922]], "relaxed_in": "r²SCAN+U+rVV10 (U = 1 eV on V)", "starting_structure": "a calculated one from the Materials Project"}, "ground_state": {"method": "r²SCAN+U+rVV10", "program": "our DFT code", "energy_above_hull_meV_per_atom": 11, "magnetic_order": "antiferromagnetic"}, "notes_on_the_results": {"notes": ["The remaining notes are on the crystal's structure and ground state.", "The crystal lies 11 meV per atom above another structure of this formula, a measured one (COD 1539645) in space group P2_1/c."]}, "run_times": {"this_property": ["Our DFT code, r²SCAN+U+rVV10 single point with Bader charges (10 atoms, 300 k-points, spin-polarised): 20 s on 16 vCPUs (AMD EPYC)."]}}